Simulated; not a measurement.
{"formula": "Ba2ZnAsN", "space_group": "P2_1/m", "property": "Raman spectrum", "method": {"name": "harmonic modes at Γ, from force constants by displacements in r²SCAN+rVV10, and Born charges and Raman tensors by perturbation theory in r²SCAN, with Placzek's formula for a powder's areas at 532 nm and 300 K, off resonance", "program": "The DFT code, with our own scripts for the modes, their symmetries and their areas", "known_error": "In our tests on 40 insulators, half of 110 measured Raman lines were met within 1.4%, and nine in ten within 7%; the line of largest area was the one that is measured strongest in 8 of 10 crystals (whose spectra we took from memory), and no efficiency was set against a measured one."}, "notes": ["Strongest means of largest area. Widths aren't calculated, and a narrow line may stand taller.", "Only a few kinds of bond are examined in naming a mode's motion, so it may also stretch others."], "caution": "Some of these results are doubtful; see the notes after them.", "structure": {"cell": {"a": 7.117, "b": 4.17, "c": 9.127, "beta": 108.38}, "sites": [["Ba", "2e", 0.1846, 0.25, 0.379], ["Ba", "2e", 0.2083, 0.25, 0.9636], ["Zn", "2e", 0.5405, 0.25, 0.7502], ["As", "2e", 0.6603, 0.25, 0.3015], ["N", "2e", 0.8237, 0.25, 0.8279]], "relaxed_in": "r²SCAN+rVV10", "starting_structure": "a calculated one from the Alexandria database"}, "values": {"lines_allowed_by_symmetry": 15, "strongest_line_cm-1": 553, "strongest_line_percent_of_area": 24, "strongest_line_efficiency_1e-9_per_cm_per_sr": 1200, "total_efficiency_1e-9_per_cm_per_sr": 5100, "lines": [{"frequency_cm-1": 56, "symmetry": "Ag", "area_percent_of_strongest": 33, "kinetic_energy_and_motion": "Ba 68%, Zn 20%"}, {"frequency_cm-1": 63, "symmetry": "Bg", "area_percent_of_strongest": 21, "kinetic_energy_and_motion": "Ba 80%"}, {"frequency_cm-1": 73, "symmetry": "Ag", "area_percent_of_strongest": 7, "kinetic_energy_and_motion": "Ba 53%, As 41%"}, {"frequency_cm-1": 75, "symmetry": "Bg", "area_percent_of_strongest": 26, "kinetic_energy_and_motion": "Ba 88%"}, {"frequency_cm-1": 84, "symmetry": "Ag", "area_percent_of_strongest": 48, "kinetic_energy_and_motion": "Ba 58%, As 22%, Zn 17%"}, {"frequency_cm-1": 96, "symmetry": "Bg", "area_percent_of_strongest": 4, "kinetic_energy_and_motion": "As 43%, Ba 30%, Zn 27%"}, {"frequency_cm-1": 102, "symmetry": "Ag", "area_percent_of_strongest": 44, "kinetic_energy_and_motion": "Ba 55%, As 43%"}, {"frequency_cm-1": 114, "symmetry": "Ag", "area_percent_of_strongest": 14, "kinetic_energy_and_motion": "Ba 65%, As 26%"}, {"frequency_cm-1": 129, "symmetry": "Ag", "area_percent_of_strongest": 10, "kinetic_energy_and_motion": "Ba 48%, Zn 35%, As 16%"}, {"frequency_cm-1": 144, "symmetry": "Ag", "area_percent_of_strongest": 52, "kinetic_energy_and_motion": "Ba 47%, Zn 46%"}, {"frequency_cm-1": 190, "symmetry": "Bg", "area_percent_of_strongest": 27, "kinetic_energy_and_motion": "Zn 51%, As 47%; stretches Zn–As"}, {"frequency_cm-1": 206, "symmetry": "Ag", "area_percent_of_strongest": 18, "kinetic_energy_and_motion": "Zn 59%, As 30%; shifts ZnN groups"}, {"frequency_cm-1": 236, "symmetry": "Bg", "area_percent_of_strongest": 5, "kinetic_energy_and_motion": "N 98%; turns ZnN groups"}, {"frequency_cm-1": 281, "symmetry": "Ag", "area_percent_of_strongest": 10, "kinetic_energy_and_motion": "N 90%; turns ZnN groups"}, {"frequency_cm-1": 553, "symmetry": "Ag", "area_percent_of_strongest": 100, "kinetic_energy_and_motion": "N 90%; stretches Zn–N"}], "optical_modes_by_where_symmetry_allows_them": {"Raman": "10Ag + 5Bg", "infrared": "4Au + 8Bu"}, "mean_electronic_permittivity": 8.24}, "ground_state": {"method": "r²SCAN+rVV10", "program": "dft", "energy_above_hull_meV_per_atom": 0, "magnetic_order": "none"}, "notes_on_the_results": {"notes": ["In the vibration at 553 cm⁻¹, with the largest move of an atom taken as 0.1 Å, the first-order changes of length include +0.11 Å for Zn–N (1.91 Å long) and −0.10 to +0.01 Å for Ba–N (2.62 to 2.88 Å long, and changing most at 2.62).", "For the three strongest lines, the sites with at least 15% of the kinetic energy are: N (90%) in the Ag line at 553 cm⁻¹; Zn (46%) and Ba2 (35%) in the Ag line at 144 cm⁻¹; Ba2 (47%), As (22%) and Zn (17%) in the Ag line at 84 cm⁻¹. An element's sites are numbered in the structure's order.", "With a least direct gap of only 0.92 eV in r²SCAN+rVV10, the Raman strengths are rough, and in our test a gap of 1.2 eV gave ZnO the wrong strongest line. They grow fast as a gap narrows, so any error in the gap shows in them, and a laser of 2.33 eV that is near the real gap, or above it, gives other strengths, by resonance.", "A separate calculation of its harmonic spectrum, by frozen waves, found no imaginary mode at its own wavevectors.", "The remaining notes are on the crystal's structure and ground state.", "At its size, the gap in r²SCAN+rVV10 is typically 20 to 40% too narrow, by our tests, and can be under half the real one."]}, "run_times": {"this_property": ["r²SCAN+rVV10 finite-difference Γ-point phonons with their ground state (10 atoms, 96 k-points): 3.0 min on 16 vCPUs (Intel Xeon).", "r²SCAN DFPT permittivity and Born charges with their ground state (10 atoms, 96 k-points, 260-point k-mesh for the density and further k-points of its own for the field's response): 1.9 min on 16 vCPUs (AMD EPYC).", "r²SCAN DFPT Raman tensors and χ⁽²⁾ with their ground state (10 atoms, 72 k-points, 390-point k-mesh for the density and further k-points of its own for the field's response): 13 min on 16 vCPUs (AMD EPYC).", "Together these used 4.8 vCPU-hours."]}}